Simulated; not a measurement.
{"material": "P6₃/mmc Ta₃AlC₂(0001) on P6₃/mmc Ta₂AlC(0001)", "family": "joints between two conductors", "design": {"substrate": "Ta2AlC", "film": "Ta3AlC2", "fit": 1}, "method": "One abrupt interface between two stoichiometric slabs in vacuum, at 0 K, with the film strained to the substrate. Indices are on the axes of each space group's standard setting. Each crystal was relaxed beforehand in r²SCAN+rVV10 in VASP. The learned potential PET-MAD ranked its faces and endings, and with D3 chose the arrangement, and but for magnetic metals and some other magnets set the film's thinning and inner displacements and each slab's far face, which DFT holds as they are. r²SCAN+rVV10 in our DFT code (PAW, 480 eV, dipole correction) relaxed up to 6 Å on each side of the interface, and the same atoms of each slab alone, for up to three pairs of endings. The values are those of the pair with the highest work of separation less the cost of its two cuts, which is the potential's less what the bare slabs gain in DFT.", "check_against_measurements": {"summary": "The works were compared with published values for 30 pairs. The 6 pairs of solid elements, whose values rest on estimated surface energies, were 0.27 J/m² off (root mean square), but the 24 of a metal on a carbide, nitride or boride, mostly measured as liquid drops and then raised by 28% (the median by which the solid metals' calculated surface energies exceed their liquids' measured surface tensions), were 1.3 J/m² too high on average, and their differences hardly beat predicting none (1.15 against 1.26 J/m²). The work functions of 41 faces, nearly all of elements, were 0.31 eV off, and 0.11 eV too low on average. Works between other compounds, and the distance, are unchecked. About a fifth of the library was added after this comparison: most of its magnets, ordered alloys and semimetals, every crystal of over 24 atoms, and those with Pr, Nd or a noble gas.", "properties": {"work of separation": {"bar": "missed, with an error in a change of 1.18 J/m², against a bar of 0.45 and 1.44 for predicting no change", "least_change_taken_as_resolved": "1.45 J/m²"}, "contact potential": {"bar": "missed, with an error in a change of 0.41 eV, against a bar of 0.30 and 0.82 for predicting no change", "least_change_taken_as_resolved": "0.45 eV"}}}, "warnings": ["Nothing tests how far the two crystals would react in time, or whether this interface could be grown. Other faces, endings or oxygen contents can give very different values."], "substrate": {"formula": "Ta2AlC", "space_group": "P6_3/mmc", "lattice_lengths_A": [3.068, 3.068, 13.912], "face": "(0001)", "cells_in_the_ending": 1, "outer_planes_before_relaxing": "Ta, C at 1.3 Å, Ta at 2.5 Å", "on_the_relaxed_bare_face": "each element's outermost atom lies at a depth of 0.0 Å for Ta, 1.2 Å for C and 4.7 Å for Al", "bare_work_function_eV": 5.15}, "film": {"formula": "Ta3AlC2", "space_group": "P6_3/mmc", "lattice_lengths_A": [3.081, 3.081, 19.154], "face": "(0001)", "cells_in_the_ending": 1, "outer_planes_before_relaxing": "Ta, C at 1.3 Å, Ta at 2.6 Å", "on_the_relaxed_bare_face": "each element's outermost atom lies at a depth of 0.0 Å for Ta, 1.2 Å for C and 7.3 Å for Al", "note": "The lattice lengths are the unstrained crystal's, and the bare levels the strained film's.", "bare_work_function_eV": 5.09}, "fit": "1 cell of Ta₃AlC₂(0001) on 1 of Ta₂AlC(0001), with [1-210] along [11-20], in 8.2 Å² and 20 atoms; the film is strained by −0.4% and −0.4% in the plane and +0.6% along its normal", "values": {"work_of_separation_J_per_m2": 6.99, "shortest_distance_across_A": 2.99, "contact_potential_eV": -0.07}, "standard_errors": {}, "definitions": {"work_of_separation_J_per_m2": "The energy to part the interface into two relaxed slabs, with the film still strained.", "shortest_distance_across_A": "The shortest distance between an atom of the substrate and one of the film.", "contact_potential_eV": "The film's work function less the substrate's, on the bare faces that join."}, "search": ["the learned potential PET-MAD, with D3's dispersion, relaxed 64 placings of 4 pairs of endings, and has a work of separation of 7.07 J/m² for this one", "Ta₂AlC ends, before relaxing and in one cell of its face, in Ta, C at 1.3 Å, Ta at 2.5 Å", "Ta₃AlC₂ ends, before relaxing and in one cell of its face, in Ta, C at 1.3 Å, Ta at 2.6 Å"], "other_endings": ["in the same DFT with Ta₂AlC ending in Al, Ta at 2.2 Å, which ranks 1.38 J/m² behind: contact potential +0.79 eV and work of separation 5.67 J/m², with a bare work function of 4.30 eV for Ta₂AlC and Ta–Al nearest across (its joined cell's furthest atom, of Ta, moved 0.02 Å)"], "bonding": "shortest distance across 2.99 Å (Ta–Ta, the film's atom first); contacts within 1.17 times their covalent radii and 0.7 Å of both atoms' shortest: Ta–Ta 36.8 per nm² at 2.99–3.01 Å", "structure": {"cell_A": [[3.068, 0.0, 0.0], [-1.534, 2.657, 0.0], [0.0, 0.0, 44.8]], "symbols": "Al Ta C Ta Al Ta C Ta Al Ta C Ta C Ta Al Ta C Ta C Ta", "substrate_atoms": 8, "positions_from_the_learned_potential_A": [[0.0, 1.77, 6.87], [1.53, 0.89, 9.09], [-1.53, 2.66, 10.34], [-0.0, 1.77, 11.61], [1.53, 0.89, 13.83], [0.0, 1.77, 16.04], [-1.53, 2.66, 17.3], [1.54, 0.88, 18.56], [1.55, 0.89, 37.93], [0.01, 1.78, 35.73], [0.01, 0.01, 34.48], [1.55, 0.89, 33.16], [0.01, 1.78, 31.85], [0.01, 0.01, 30.57], [1.55, 0.89, 28.34], [0.01, 0.01, 26.11], [0.01, 1.78, 24.86], [1.55, 0.89, 23.55], [0.01, 0.0, 22.23], [0.01, 1.78, 20.97]], "relaxed_positions_A": [[0.0, 1.77, 6.87], [1.53, 0.89, 9.09], [-1.53, 2.66, 10.34], [0.0, 1.77, 11.61], [1.53, 0.89, 13.83], [0.0, 1.77, 16.05], [-1.53, 2.66, 17.32], [1.55, 0.88, 18.57], [1.53, 0.89, 37.97], [-0.01, 1.78, 35.76], [-0.01, 0.01, 34.51], [1.53, 0.9, 33.2], [-0.01, 1.78, 31.88], [-0.01, 0.01, 30.61], [1.53, 0.9, 28.38], [-0.01, 0.01, 26.15], [-0.0, 1.78, 24.88], [1.53, 0.89, 23.57], [-0.0, 0.01, 22.25], [-0.0, 1.78, 20.99]], "largest_force_eV_per_A": 0.048}, "run_times": ["structure search with the learned potential PET-MAD and D3 (20 atoms): 82 s on 16 vCPUs (AMD EPYC).", "r²SCAN+rVV10 relaxation of a slab in our DFT code, 5 runs (8 to 20 atoms): 14 to 52 s each on 16 vCPUs (AMD EPYC, Intel Xeon).", "r²SCAN+rVV10 single point of a slab in our DFT code, 5 runs (8 to 20 atoms): 6 to 47 s each on 16 vCPUs (AMD EPYC, Intel Xeon)."]}